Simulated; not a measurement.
{"formula": "ZnS", "space_group": "P3m1", "property": "Bader charges", "method": {"name": "r²SCAN, with Bader's analysis of the density", "program": "our DFT code", "known_error": "In our tests on over 100 crystals, our DFT code's and VASP's mean charges of an element differed by 0.01 e in the median, and by about 0.3 e at most, in perchlorates, where our DFT code's match a calculation with all the electrons."}, "notes": ["A Bader charge is not an oxidation state: in a salt it's usually smaller, and in an alloy it also counts how the atoms share the space.", "Our own script averages the atoms' charges, and gives any maximum of the density on a bond between two like atoms of a non-metal or metalloid to those atoms.", "The remaining notes are on the crystal's structure and ground state.", "The gap in r²SCAN is typically 20 to 30% too narrow, by our tests."], "values": {"mean_charges_e": {"Zn": 0.97, "S": -0.97}, "mean_basin_volumes_Å3": {"Zn": 13.1, "S": 26.0}}, "structure": {"cell": {"a": 3.809, "c": 49.843}, "sites": [["Zn", "1a", 0, 0, 0], ["Zn", "1a", 0, 0, 0.125], ["Zn", "1a", 0, 0, 0.2501], ["Zn", "1a", 0, 0, 0.3751], ["Zn", "1a", 0, 0, 0.625], ["Zn", "1a", 0, 0, 0.7501], ["Zn", "1b", "1/3", "2/3", 0.0625], ["Zn", "1b", "1/3", "2/3", 0.3126], ["Zn", "1b", "1/3", "2/3", 0.5001], ["Zn", "1b", "1/3", "2/3", 0.6876], ["Zn", "1b", "1/3", "2/3", 0.8751], ["Zn", "1c", "2/3", "1/3", 0.1876], ["Zn", "1c", "2/3", "1/3", 0.4376], ["Zn", "1c", "2/3", "1/3", 0.5626], ["Zn", "1c", "2/3", "1/3", 0.8125], ["Zn", "1c", "2/3", "1/3", 0.9376], ["S", "1a", 0, 0, 0.0782], ["S", "1a", 0, 0, 0.2033], ["S", "1a", 0, 0, 0.3283], ["S", "1a", 0, 0, 0.5782], ["S", "1a", 0, 0, 0.7033], ["S", "1a", 0, 0, 0.9532], ["S", "1b", "1/3", "2/3", 0.0156], ["S", "1b", "1/3", "2/3", 0.2657], ["S", "1b", "1/3", "2/3", 0.4532], ["S", "1b", "1/3", "2/3", 0.6407], ["S", "1b", "1/3", "2/3", 0.8282], ["S", "1c", "2/3", "1/3", 0.1407], ["S", "1c", "2/3", "1/3", 0.3908], ["S", "1c", "2/3", "1/3", 0.5158], ["S", "1c", "2/3", "1/3", 0.7657], ["S", "1c", "2/3", "1/3", 0.8908]], "relaxed_in": "r²SCAN", "starting_structure": "a calculated one from the Materials Project"}, "ground_state": {"method": "r²SCAN", "program": "our DFT code", "energy_above_hull_meV_per_atom": 0, "magnetic_order": "none"}, "run_times": {"this_property": ["Our DFT code, r²SCAN single point with Bader charges (32 atoms, 100 k-points): 27 s on 16 vCPUs (AMD EPYC)."]}}